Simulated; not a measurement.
{"material": "amorphous SiO₂/largely crystalline HfO₂ with an oxide layer of 75% Sr and 25% Nb", "family": "dipole layers between amorphous silica and largely crystalline hafnia", "design": {"dopant": "Nb", "codopant": "Sr", "share": 75}, "added_cations_1e14_per_cm2": {"Nb": 1.81, "Sr": 5.44}, "method": "Learned potentials made this structure. NEP89 quenched the two films, and PET-MAD relaxed them, and then, with every mass set to 25 u, melted the middle of the stack at 5000 K, held it at 3200 K for 4.5 ps, cooled it to 1400 K in 9 ps and then to 100 K, and relaxed it. r²SCAN at 500 eV (PAW, Γ point, dipole correction) then relaxed it for up to 12 steps, towards 0.12 eV/Å. Atoms tagged 0 stayed where the potentials put them, and those tagged 2 moved as one body. The undoped stacks' and crystalline oxides' values were calculated beforehand in the DFT code, with the same PAW files. A threshold shift is the vacuum step of a blank, which is the same stack with a layer of HfO₂, less this stack's.", "check_against_measurements": "This method missed its check: for six elements, differences between mean shifts were 0.32 V off, where 0.25 was allowed and predicting no change gives 0.44. That supports a large change's direction, and not its size. The other quantities are unchecked. No measured shift was compared for Nb. Measured with Sr alone, in other stacks: the most negative of five caps of unknown dose (Kirsch et al., Applied Physics Letters, 2008), whose shifts were 0.25 to 0.6 V in size (Sivasubramani et al., VLSI Symposium 2007).", "limits": "There is no silicon channel, gate metal or fixed charge, and the layer was put at the interface by hand. The potentials have no explicit long-range electrostatics. PET-MAD's energies favour large dipoles more than r²SCAN's do, so it probably exaggerates differences between layers. The slab's free faces can set its gap. The melt's height is fixed by an assumed volume for each oxide, which the added thickness mostly repeats.", "note": "This is one small glass. Its step scatters from glass to glass by 0.6 to 1.2 V, depending on the layer, so only the mean of many is a prediction. A state's shares are as the DFT code divides it among the atoms, and another division would give other shares.", "zero_of_the_shifts": "The blank only adds HfO₂ to HfO₂, which should shift nothing, yet its vacuum step lies 0.26 ± 0.05 V from that of the stack with no layer, for an unknown cause. So the zero of these shifts is unsure by about that much, and those from the blank were mostly more negative than the measured ones.", "threshold_shift_of_all_cells_V": {"mean": -0.974, "standard_error": 0.083, "cells": 128, "mean_from_the_stack_with_no_layer": -0.709}, "r2SCAN": {"vacuum_step_hafnia_less_silica_eV": -0.537, "slab_gap_eV": 3.614, "highest_filled_state_shares": {"Si": 0.0, "O": 0.94, "Hf": 0.04, "Sr": 0.02, "Nb": 0.0}, "lowest_empty_state_shares": {"Si": 0.0, "O": 0.33, "Hf": 0.08, "Sr": 0.01, "Nb": 0.59}, "threshold_shift_V": -1.376, "largest_force_left_eV_per_angstrom": 0.119, "dopants": {"Nb": {"effective_coordination_number": 5.57, "oxygen_bond_angstrom": 1.972, "share_of_its_oxygens_on_Si": 0.25, "share_of_its_oxygens_on_Hf": 0.58}, "Sr": {"effective_coordination_number": 5.24, "oxygen_bond_angstrom": 2.528, "share_of_its_oxygens_on_Si": 0.27, "share_of_its_oxygens_on_Hf": 0.64}}, "Si_O_Si_bridges": 44, "oxygens_on_one_Si": 8, "O_O_bonds": 0}, "structure_from_the_learned_potentials": {"cell_angstrom": [10.5, 10.5, 29.0], "elements": "Si Si O O O O Si Si O Si Si Si O O Si O O O O O Si Si Si O Si Si O O Si Si O Si O O O O O Si Si O O O O O O O O O O O Si O Si O O O Si O O O Si O O O O O O O O Si Si O O O O O O O O Hf Hf O Hf Hf O O Hf O O Hf Hf O O O Hf O O O O O O O Hf O O Hf Hf Hf Hf O O Hf Hf O O O Hf Hf O O O O O O Hf O O Hf Hf O O O O Hf O O Hf O O O Hf O Hf O O O Sr O Sr Sr O O O Sr Sr O Sr Nb O Nb O O O", "tags": "0101000101110111110101010110000011101111000110111011010110100001100110101222221122222221122112121212111111122221122122211121221212122111112211111111111111111111111", "positions_angstrom": [[0.085, 1.847, 6.162], [1.617, 8.786, 9.219], [5.733, 1.923, 8.824], [9.693, 2.252, 13.105], [9.48, 2.924, 5.531], [9.494, 8.159, 6.102], [8.336, 3.964, 6.157], [9.938, 0.718, 12.699], [6.788, 7.422, 5.872], [1.686, 0.726, 10.928], [6.832, 1.804, 10.024], [2.016, 10.17, 13.721], [6.843, 3.628, 5.583], [3.574, 6.801, 12.091], [3.603, 8.053, 11.072], [2.437, 0.406, 12.332], [5.513, 5.212, 11.573], [8.572, 10.354, 12.65], [8.656, 5.58, 6.053], [8.466, 8.297, 10.66], [0.212, 9.227, 6.453], [2.605, 3.718, 10.699], [4.4, 2.756, 8.429], [1.851, 2.3, 10.697], [8.275, 7.118, 6.534], [8.526, 6.971, 9.699], [1.936, 8.262, 10.818], [4.267, 8.167, 5.09], [3.259, 9.254, 5.841], [3.869, 7.798, 8.209], [1.657, 8.867, 5.729], [5.261, 3.991, 5.844], [9.884, 3.685, 9.77], [7.657, 5.75, 10.314], [9.043, 7.866, 13.264], [4.216, 2.88, 5.219], [4.298, 9.358, 11.679], [5.644, 10.122, 12.17], [7.028, 4.709, 11.4], [2.095, 10.348, 9.613], [1.594, 2.156, 5.613], [10.28, 0.24, 5.966], [2.362, 7.375, 8.637], [4.511, 7.871, 9.699], [0.39, 0.035, 13.864], [8.092, 7.309, 8.154], [8.318, 1.61, 9.339], [0.111, 0.476, 11.243], [6.951, 3.191, 10.848], [3.715, 9.208, 7.411], [0.055, 4.998, 10.386], [10.074, 6.411, 9.688], [5.203, 6.975, 5.77], [7.77, 4.714, 12.834], [8.313, 3.641, 7.738], [6.623, 8.837, 12.494], [8.238, 8.744, 12.243], [0.012, 2.103, 7.763], [1.654, 4.878, 10.102], [4.516, 6.73, 7.209], [3.172, 1.799, 5.89], [5.078, 5.465, 5.144], [3.427, 1.845, 7.501], [3.14, 4.195, 12.151], [3.848, 3.49, 9.723], [3.462, 0.288, 5.333], [4.916, 3.97, 7.456], [2.289, 8.617, 13.902], [6.302, 0.608, 11.031], [9.313, 2.744, 8.632], [4.245, 5.351, 12.538], [0.502, 9.185, 8.071], [0.308, 5.074, 14.442], [4.344, 4.319, 22.097], [1.867, 2.564, 23.854], [4.676, 6.069, 23.908], [9.926, 2.562, 23.909], [1.868, 6.066, 23.855], [3.956, 2.614, 16.327], [3.996, 2.569, 18.374], [3.233, 9.566, 22.382], [7.116, 9.568, 23.853], [5.821, 7.815, 23.483], [0.57, 4.311, 23.484], [4.344, 0.817, 22.098], [1.816, 7.817, 21.896], [0.569, 7.813, 23.483], [0.236, 7.84, 18.208], [4.242, 5.803, 16.631], [0.572, 0.812, 23.484], [8.484, 9.565, 22.381], [2.642, 0.446, 15.013], [0.407, 9.56, 19.985], [9.596, 0.814, 22.096], [1.132, 0.599, 16.499], [7.066, 7.812, 21.896], [6.548, 1.664, 15.723], [1.867, 9.564, 23.854], [8.306, 9.547, 20.228], [7.118, 6.068, 23.856], [0.382, 6.149, 20.13], [8.005, 4.849, 18.078], [6.973, 4.452, 19.736], [7.787, 2.545, 20.048], [2.979, 7.876, 18.249], [6.852, 7.807, 19.74], [1.418, 4.398, 19.769], [3.233, 6.068, 22.382], [5.819, 0.815, 23.484], [4.675, 9.565, 23.908], [7.114, 2.564, 23.853], [9.521, 6.19, 18.606], [4.326, 9.534, 18.536], [9.927, 6.063, 23.906], [1.816, 4.316, 21.898], [0.095, 0.766, 18.317], [8.483, 2.562, 22.382], [8.484, 6.063, 22.381], [4.673, 2.569, 23.91], [5.745, 9.507, 20.033], [3.051, 2.405, 20.206], [5.729, 6.069, 19.968], [9.594, 4.311, 22.098], [8.038, 0.23, 18.018], [3.234, 2.568, 22.381], [7.066, 0.815, 21.897], [8.268, 7.907, 18.236], [5.818, 4.317, 23.485], [7.003, 0.649, 19.717], [7.064, 4.317, 21.898], [2.973, 9.609, 20.2], [1.816, 0.818, 21.897], [9.595, 7.814, 22.094], [4.21, 6.139, 18.54], [5.286, 1.032, 18.69], [2.92, 6.127, 20.234], [4.782, 0.96, 15.44], [2.647, 0.726, 18.018], [4.345, 7.817, 22.095], [9.926, 9.563, 23.908], [1.49, 0.92, 19.831], [8.256, 6.117, 20.269], [1.632, 7.847, 19.785], [0.472, 2.666, 19.939], [4.81, 9.793, 16.489], [2.858, 4.32, 18.368], [7.925, 10.214, 15.467], [10.273, 5.011, 11.944], [0.716, 7.022, 12.926], [6.059, 4.199, 15.858], [8.502, 3.836, 15.28], [0.266, 4.736, 18.0], [4.538, 5.378, 14.085], [2.031, 4.361, 16.05], [4.195, 7.659, 15.178], [0.598, 2.329, 16.078], [9.263, 2.786, 17.621], [9.408, 4.081, 13.748], [5.464, 7.826, 18.224], [9.6, 9.496, 18.471], [5.463, 3.908, 18.529], [5.297, 0.321, 13.576], [10.066, 9.755, 16.512]]}, "structure_after_r2SCAN": {"cell_angstrom": [10.5, 10.5, 29.0], "elements": "Si Si O O O O Si Si O Si Si Si O O Si O O O O O Si Si Si O Si Si O O Si Si O Si O O O O O Si Si O O O O O O O O O O O Si O Si O O O Si O O O Si O O O O O O O O Si Si O O O O O O O O Hf Hf O Hf Hf O O Hf O O Hf Hf O O O Hf O O O O O O O Hf O O Hf Hf Hf Hf O O Hf Hf O O O Hf Hf O O O O O O Hf O O Hf Hf O O O O Hf O O Hf O O O Hf O Hf O O O Sr O Sr Sr O O O Sr Sr O Sr Nb O Nb O O O", "tags": "0101000101110111110101010110000011101111000110111011010110100001100110101222221122222221122112121212111111122221122122211121221212122111112211111111111111111111111", "positions_angstrom": [[0.085, 1.847, 6.162], [1.64, 8.808, 9.189], [5.733, 1.923, 8.824], [9.856, 2.285, 13.008], [9.48, 2.924, 5.531], [9.494, 8.159, 6.102], [8.336, 3.964, 6.157], [10.037, 0.736, 12.614], [6.788, 7.422, 5.872], [1.723, 0.755, 10.805], [6.86, 1.807, 9.992], [2.174, 10.272, 13.595], [6.843, 3.628, 5.583], [3.553, 6.766, 11.968], [3.611, 8.068, 11.033], [2.544, 0.487, 12.175], [5.552, 5.157, 11.725], [8.666, 10.377, 12.606], [8.656, 5.58, 6.053], [8.431, 8.295, 10.682], [0.212, 9.227, 6.453], [2.578, 3.732, 10.618], [4.4, 2.756, 8.429], [1.812, 2.33, 10.542], [8.275, 7.118, 6.534], [8.498, 6.975, 9.711], [1.95, 8.326, 10.794], [4.267, 8.167, 5.09], [3.259, 9.254, 5.841], [3.869, 7.798, 8.209], [1.657, 8.867, 5.729], [5.261, 3.991, 5.844], [9.867, 3.713, 9.762], [7.635, 5.754, 10.348], [9.041, 7.874, 13.292], [4.216, 2.88, 5.219], [4.366, 9.32, 11.666], [5.688, 10.158, 12.092], [7.068, 4.681, 11.45], [2.165, 10.362, 9.512], [1.594, 2.156, 5.613], [10.28, 0.24, 5.966], [2.362, 7.375, 8.637], [4.532, 7.883, 9.675], [0.545, 0.058, 13.723], [8.092, 7.309, 8.154], [8.338, 1.602, 9.313], [0.164, 0.457, 11.137], [6.963, 3.18, 10.841], [3.715, 9.208, 7.411], [0.062, 5.042, 10.333], [10.05, 6.437, 9.638], [5.203, 6.975, 5.77], [7.858, 4.656, 12.861], [8.313, 3.641, 7.738], [6.655, 8.911, 12.582], [8.266, 8.778, 12.271], [0.012, 2.103, 7.763], [1.65, 4.901, 10.009], [4.516, 6.73, 7.209], [3.172, 1.799, 5.89], [5.078, 5.465, 5.144], [3.427, 1.845, 7.501], [3.097, 4.166, 12.085], [3.872, 3.52, 9.709], [3.462, 0.288, 5.333], [4.916, 3.97, 7.456], [2.477, 8.72, 13.784], [6.386, 0.542, 10.917], [9.313, 2.744, 8.632], [4.166, 5.334, 12.508], [0.502, 9.185, 8.071], [0.52, 5.158, 14.322], [4.801, 4.753, 21.934], [2.324, 2.998, 23.692], [5.133, 6.503, 23.746], [10.383, 2.996, 23.746], [2.324, 6.5, 23.692], [4.298, 2.932, 16.138], [4.424, 2.975, 18.185], [3.69, 10.0, 22.219], [7.573, 10.001, 23.69], [6.278, 8.249, 23.32], [1.026, 4.745, 23.321], [4.8, 1.251, 21.935], [2.273, 8.25, 21.733], [1.026, 8.246, 23.32], [0.686, 8.29, 18.082], [4.941, 6.254, 16.447], [1.029, 1.246, 23.321], [8.941, 9.999, 22.218], [2.855, 0.58, 14.843], [0.864, 9.975, 19.886], [10.053, 1.247, 21.934], [1.485, 0.928, 16.386], [7.523, 8.246, 21.733], [6.793, 1.87, 15.354], [2.324, 9.998, 23.692], [8.754, 9.982, 20.07], [7.575, 6.501, 23.693], [0.844, 6.568, 19.977], [8.49, 5.269, 17.942], [7.431, 4.862, 19.561], [8.252, 2.971, 19.906], [3.429, 8.27, 18.064], [7.3, 8.229, 19.592], [1.917, 4.841, 19.578], [3.689, 6.502, 22.219], [6.276, 1.249, 23.321], [5.132, 9.999, 23.745], [7.571, 2.998, 23.69], [9.986, 6.613, 18.455], [4.771, 9.951, 18.395], [10.384, 6.497, 23.743], [2.273, 4.749, 21.736], [0.504, 1.164, 18.219], [8.94, 2.996, 22.22], [8.94, 6.497, 22.218], [5.13, 3.002, 23.747], [6.195, 9.935, 19.893], [3.508, 2.851, 20.024], [6.181, 6.472, 19.769], [10.051, 4.745, 21.935], [8.445, 0.692, 17.908], [3.69, 3.001, 22.218], [7.523, 1.248, 21.734], [8.702, 8.339, 18.065], [6.275, 4.75, 23.322], [7.411, 1.096, 19.572], [7.52, 4.75, 21.736], [3.43, 10.018, 20.037], [2.273, 1.251, 21.734], [10.051, 8.248, 21.931], [4.696, 6.566, 18.34], [5.706, 1.428, 18.507], [3.387, 6.543, 20.061], [5.009, 1.243, 15.218], [3.055, 1.106, 17.864], [4.802, 8.251, 21.932], [10.383, 9.996, 23.745], [1.942, 1.345, 19.684], [8.711, 6.557, 20.107], [2.099, 8.26, 19.631], [0.952, 3.112, 19.741], [5.212, 10.112, 16.296], [3.351, 4.769, 18.135], [8.082, 10.37, 15.631], [10.317, 5.117, 11.894], [0.762, 7.157, 12.938], [6.399, 4.438, 15.568], [8.8, 3.946, 15.259], [0.747, 5.185, 17.832], [4.29, 5.423, 14.078], [2.457, 4.666, 15.783], [4.53, 8.003, 14.937], [0.99, 2.645, 15.894], [9.746, 3.201, 17.54], [9.632, 4.119, 13.684], [5.928, 8.28, 18.091], [10.037, 9.912, 18.4], [5.957, 4.223, 18.355], [5.273, 0.513, 13.365], [10.396, 10.152, 16.42]]}, "run_times": ["melt and quench of 2 cells with the learned potential PET-MAD, 64 runs (163 atoms): 3,030 to 8,620 s each on 4 vCPUs (AMD EPYC, Intel Xeon).", "r²SCAN relaxation, 128 runs (163 atoms): 146 to 1,236 s each on 16 vCPUs (AMD EPYC, Intel Xeon).", "HSE06 single point, 4 runs (163 atoms): 432 to 804 s each on 16 vCPUs (AMD EPYC)."]}